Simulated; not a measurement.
{"material": "amorphous In₈₄Si₁₆ oxide", "family": "amorphous oxide semiconductors", "design": {"base": "In", "second": "Si", "second_percent": 16, "third": null, "third_percent": 0, "fourth": null, "fourth_percent": 0}, "nominal_atomic_percent": {"In": 32.56, "O": 61.24, "Si": 6.2}, "method": "One cell of this glass, which learned potentials quenched from the melt and DFT then relaxed. One cell's values scatter about the glass's. Springs kept the hot anions from pairing. So fast a quench leaves more disorder than a real glass has, and the composition may really crystallise or unmix. VASP then calculated the cells in r²SCAN+rVV10 at one k-point, without spin. A cell counts as relaxed if no force is over 0.15 eV/Å. A learned potential proposes how the ions follow a strain or a field, and directions in which it slides are pinned. That can leave one cell's modulus a fifth too high. The moduli are Voigt's averages, an upper bound. Neighbours are counted within 1.32 times the cation's usual distance to its three nearest anions, and their means are over the cations. The mean bond length averages each kind of bond's median. The formation energy is from the elements' crystals and molecules, whose runs had their own cutoff and k-meshes, with no correction. The electrons' responses are plain r²SCAN's. The spectrum is of independent electrons on a finer mesh, with the empty bands raised by HSE06's shift. Tauc's line is fitted where α is 30,000 to 200,000 per cm, and no gap is given where it ends well below the cells' lowest transitions. The index is at 633 nm, from ε∞ in a finite field, with that spectrum's dispersion.", "check_against_measurements": {"summary": "Against measurements on dense films and bulk glasses of oxides and oxynitrides, this method's mean error, and its root-mean-square error in a change, were: density 1% low and 5% (45 cases); Young's modulus 18% low and 21% (29 cases); index 1% high and 3% (34 cases); dielectric constant κ 3% low and 37% (76 cases); Tauc gap 13% low and 23% (31 cases, and 1 with no value). Over amorphous materials of all sorts, they were 1% high and 2% for 50 bond lengths, and 1% high and 13% for 53 coordination numbers. No formation energy or thermal conductivity was compared.", "properties": {"density": {"bar": "met", "least_change_taken_as_resolved": "12%"}, "Young's modulus": {"bar": "missed, with an error in a change of 21% (23% among films), against a bar of 11% and 64% for predicting no change", "least_change_taken_as_resolved": "26%"}, "refractive index": {"bar": "missed, with an error in a change of 4.1% among films, against a bar of 3.5% and 19% for predicting no change", "least_change_taken_as_resolved": "7%"}, "dielectric constant κ": {"bar": "missed, with an error in a change of 37% (45% among films), against a bar of 15% and 90% for predicting no change", "least_change_taken_as_resolved": "57%"}, "mean bond length": {"bar": "missed, with an error in a change of 2.7% among films, against a bar of 2% and 22% for predicting no change", "least_change_taken_as_resolved": "4%"}, "mean coordination number": {"bar": "missed, with an error in a change of 13% (15% among films), against a bar of 10% and 69% for predicting no change", "least_change_taken_as_resolved": "17%"}}}, "atoms_in_the_cell": {"In": 32, "O": 60, "Si": 6}, "density_g_per_cm3": 6.384, "youngs_modulus_gpa": 118.299, "mean_coordination": 5.447, "mean_bond_length_angstrom": 2.101, "formation_energy_ev_per_atom": -2.016, "bulk_modulus_gpa": 119.47, "shear_modulus_gpa": 44.308, "failures": [], "structure_from_the_learned_potential": {"cubic_cell_side_angstrom": 10.801, "positions_angstrom": {"In": [[4.431, 6.599, 5.235], [6.575, 8.984, 7.281], [2.796, 4.58, 2.194], [0.008, 3.322, 7.043], [5.152, 10.047, 3.813], [0.0, 7.614, 1.551], [3.292, 4.196, 7.134], [2.902, 8.318, 2.677], [8.87, 6.017, 6.854], [5.09, 3.899, 10.504], [5.823, 7.875, 0.432], [10.353, 8.833, 6.28], [8.748, 7.998, 9.663], [8.585, 10.175, 1.524], [2.16, 1.924, 9.083], [7.983, 3.456, 8.897], [0.408, 0.059, 3.311], [0.372, 4.993, 9.908], [0.838, 9.786, 9.991], [2.749, 10.018, 6.016], [8.642, 5.014, 1.265], [8.103, 3.122, 5.097], [6.811, 0.552, 10.016], [3.554, 1.008, 1.379], [0.044, 6.048, 4.389], [8.035, 7.548, 3.499], [4.402, 2.541, 4.503], [5.501, 1.294, 7.185], [9.421, 0.587, 7.819], [5.734, 5.575, 2.647], [6.75, 2.362, 2.336], [2.959, 6.817, 10.447]], "O": [[1.586, 3.919, 8.52], [4.785, 10.118, 7.91], [0.358, 6.796, 6.596], [0.937, 4.456, 3.369], [10.299, 9.528, 8.349], [4.715, 5.119, 8.706], [3.7, 2.25, 7.708], [4.056, 0.639, 5.408], [5.042, 1.159, 2.907], [6.355, 6.626, 4.355], [9.234, 7.359, 5.16], [0.168, 1.93, 4.18], [6.702, 6.875, 9.481], [4.23, 8.386, 9.8], [7.407, 9.625, 3.445], [9.57, 6.253, 2.673], [9.639, 4.549, 5.517], [7.11, 5.053, 7.591], [4.649, 5.958, 0.551], [7.35, 10.788, 8.086], [9.033, 10.407, 5.741], [3.839, 8.649, 4.729], [2.897, 6.235, 6.692], [7.186, 6.771, 1.659], [0.544, 1.417, 7.692], [0.775, 1.185, 10.546], [10.171, 3.496, 0.408], [9.973, 9.113, 0.195], [8.748, 2.463, 7.061], [2.578, 10.558, 9.256], [9.905, 1.054, 1.641], [1.764, 5.4, 0.631], [4.978, 3.724, 2.081], [3.372, 2.639, 0.072], [7.64, 4.035, 3.105], [9.738, 6.401, 10.73], [7.23, 3.978, 0.088], [5.535, 7.167, 7.112], [4.309, 4.459, 5.31], [9.017, 1.549, 9.855], [6.183, 2.499, 5.641], [7.351, 9.271, 10.704], [2.339, 10.515, 2.464], [0.919, 9.9, 5.126], [9.898, 9.226, 2.835], [4.765, 0.073, 10.518], [7.172, 0.838, 1.163], [1.186, 7.406, 3.292], [1.498, 6.698, 8.965], [2.075, 8.673, 7.392], [2.64, 2.662, 3.29], [6.162, 2.352, 9.053], [7.941, 1.282, 3.997], [4.812, 8.89, 2.04], [1.811, 8.342, 0.613], [8.397, 7.923, 7.606], [3.739, 6.224, 3.146], [6.445, 10.283, 5.589], [9.697, 4.684, 8.395], [1.641, 3.496, 5.713]], "Si": [[7.816, 10.645, 4.725], [1.276, 3.073, 4.18], [10.161, 1.857, 0.249], [5.992, 6.066, 8.255], [4.064, 9.941, 9.377], [1.755, 7.105, 7.412]]}}, "structure_relaxed_by_dft": {"cubic_cell_side_angstrom": 10.77, "positions_angstrom": {"In": [[4.388, 6.591, 5.179], [6.565, 8.999, 7.225], [2.835, 4.45, 2.026], [0.017, 3.298, 6.994], [5.237, 9.824, 3.64], [0.008, 7.561, 1.502], [3.226, 4.239, 7.113], [2.849, 8.252, 2.652], [8.83, 5.971, 6.804], [5.016, 3.751, 10.136], [5.835, 7.759, 0.374], [10.273, 8.77, 6.217], [8.763, 8.067, 9.564], [8.57, 10.152, 1.514], [2.109, 1.961, 9.112], [8.019, 3.424, 8.877], [0.35, 0.058, 3.32], [0.336, 5.048, 9.853], [0.895, 9.721, 9.941], [2.712, 10.09, 5.958], [8.575, 4.964, 1.22], [8.159, 3.058, 5.031], [6.781, 0.466, 9.979], [3.453, 1.052, 1.512], [0.065, 5.979, 4.326], [8.046, 7.484, 3.425], [4.442, 2.6, 4.453], [5.386, 1.418, 7.183], [9.449, 0.559, 7.807], [5.673, 5.54, 2.624], [6.703, 2.328, 2.336], [2.984, 6.759, 10.399]], "O": [[1.533, 3.939, 8.492], [4.892, 10.193, 8.015], [0.35, 6.8, 6.58], [1.021, 4.407, 3.327], [10.324, 9.448, 8.311], [4.641, 5.252, 8.63], [3.869, 2.573, 8.209], [3.815, 1.004, 5.765], [5.011, 1.009, 2.97], [6.289, 6.699, 4.269], [9.197, 7.27, 5.1], [0.106, 1.944, 4.222], [6.682, 6.909, 9.384], [4.223, 8.387, 9.793], [7.378, 9.553, 3.436], [9.566, 6.179, 2.608], [9.657, 4.509, 5.481], [7.062, 5.025, 7.558], [4.592, 5.711, 0.543], [7.493, 10.614, 8.149], [8.945, 10.34, 5.732], [3.808, 8.706, 4.686], [2.86, 6.259, 6.614], [7.153, 6.669, 1.616], [0.599, 1.404, 7.68], [0.83, 1.206, 10.597], [10.129, 3.512, 0.396], [9.978, 9.134, 0.186], [8.767, 2.422, 7.025], [2.593, 10.58, 9.207], [9.885, 1.068, 1.671], [1.669, 5.465, 0.644], [4.958, 3.608, 2.494], [3.332, 2.8, 0.327], [7.695, 3.986, 3.057], [9.651, 6.419, 10.644], [7.118, 3.941, 0.047], [5.532, 7.199, 7.011], [4.357, 4.462, 5.394], [9.053, 1.542, 9.829], [6.228, 2.473, 5.602], [7.336, 9.208, 10.721], [2.27, 10.426, 2.471], [0.861, 9.914, 5.131], [9.832, 9.16, 2.824], [4.706, 0.145, 10.596], [7.184, 0.853, 1.131], [1.127, 7.425, 3.308], [1.516, 6.724, 8.921], [2.135, 8.702, 7.344], [2.604, 2.506, 3.272], [6.263, 2.266, 8.979], [7.937, 1.239, 3.931], [4.781, 8.682, 1.954], [1.835, 8.304, 0.588], [8.386, 7.888, 7.52], [3.66, 6.159, 3.118], [6.331, 10.302, 5.54], [9.657, 4.677, 8.344], [1.678, 3.465, 5.693]], "Si": [[7.741, 10.61, 4.711], [1.29, 3.025, 4.158], [10.152, 1.866, 0.277], [5.97, 6.1, 8.16], [4.073, 9.964, 9.42], [1.754, 7.149, 7.365]]}}, "run_times": ["melt and quench on the learned potential PET-MAD-S 1.6 (with VASP's single points, to correct its pressure), 6 runs (98 atoms): 3,823 to 6,139 s each on 16 vCPUs (AMD EPYC).", "r²SCAN+rVV10 relaxation in VASP, 6 runs (98 atoms): 461 to 2,437 s each on 16 vCPUs (AMD EPYC, Intel Xeon).", "r²SCAN response to a field in VASP, 4 runs (98 atoms): 1,211 to 2,234 s each on 16 vCPUs (AMD EPYC, Intel Xeon).", "r²SCAN+rVV10 force constants in VASP, 4 runs (98 atoms): 699 to 1,152 s each on 16 vCPUs (AMD EPYC, Intel Xeon).", "r²SCAN+rVV10 elastic constants in VASP, 6 runs (98 atoms): 1,385 to 2,107 s each on 16 vCPUs (AMD EPYC, Intel Xeon).", "HSE06 levels in VASP, 4 runs (98 atoms): 213 to 322 s each on 16 vCPUs (AMD EPYC).", "r²SCAN optical spectrum in VASP, 4 runs (98 atoms): 1,466 to 1,906 s each on 16 vCPUs (AMD EPYC, Intel Xeon)."]}